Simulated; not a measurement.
{"formula": "Li2ZnPdF8", "space_group": "Cmmm", "property": "spin–orbit splittings at the band edges", "method": {"name": "r²SCAN with spin–orbit coupling", "program": "dft", "known_error": "In our tests on 11 semiconductors with no atom heavier than tellurium, r²SCAN's split-off energies were typically 5% under the measured ones (in Carrier and Wei, arXiv:cond-mat/0403409), while its gaps are usually too narrow, and its spin splittings have had only one test against measurement (Sakano et al., arXiv:1205.3005)."}, "notes": ["The bands, and so the gap, were made self-consistent with spin–orbit coupling, with no atom moved.", "The crystal has an inversion, which with time reversal keeps every level twofold, so no band's spins are split.", "Coordinates of k are in the reciprocal axes of the conventional cell.", "The remaining notes are on the crystal's structure and ground state.", "In our tests on compounds of Rh, Ir, Pd, Pt or Au with oxygen or a halogen, the gap in r²SCAN was typically 30 to 50% narrower than HSE06's, which may itself be too wide."], "values": {"r²SCAN_gap_without_the_coupling_eV": 1.7, "r²SCAN_gap_with_the_coupling_eV": 1.7, "valence_top_at": "zone-boundary point k = (0.5, 0.5, 0)", "conduction_bottom_at": "near k = (0, 0.22, 0.5)", "valence_spin_splitting_meV": 0, "valence_spin_splitting_coefficient_α_eV_Å": 0, "conduction_spin_splitting_meV": 0, "conduction_spin_splitting_coefficient_α_eV_Å": 0}, "structure": {"cell": {"a": 6.342, "b": 6.722, "c": 6.261}, "sites": [["Li", "4k", 0, 0, 0.2315], ["Zn", "2b", 0.5, 0, 0], ["Pd", "2c", 0.5, 0, 0.5], ["F", "4g", 0.2023, 0, 0], ["F", "4h", 0.1989, 0, 0.5], ["F", "8n", 0, 0.3082, 0.272]], "relaxed_in": "r²SCAN", "starting_structure": "a calculated one from the Alexandria database"}, "ground_state": {"method": "r²SCAN", "program": "dft", "energy_above_hull_meV_per_atom": 42, "magnetic_order": "none"}, "notes_on_the_results": {"notes": ["Without the coupling, neither edge is a threefold level that lies clear of the other bands, so no split-off energy is given."]}, "run_times": {"this_property": ["r²SCAN+SOC single point with band energies (12 atoms, 72 k-points, with a search for the band edges over many further k-points): 10 s on 16 vCPUs (Intel Xeon)."]}}